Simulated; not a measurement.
{"formula": "Ca2ZnWO6", "space_group": "C2/m", "property": "effective masses", "method": {"name": "r²SCAN without spin–orbit coupling or phonons, as the bare bands' conductivity masses, averaged over each edge's carriers at 300 K", "program": "The DFT code and BoltzTraP2 26.3.1", "known_error": "In our tests against HSE06 with spin–orbit coupling, r²SCAN's mean masses were 8% off for the electrons of 12 semiconductors and 13% off for the holes of nine, which were mostly too light."}, "notes": ["A carrier's mass is the harmonic mean over directions.", "The distance to the next band is the least at one k-point, among the states within 0.1 eV of the edge.", "Spin–orbit coupling on its heavy atoms can change the masses markedly.", "Coordinates of k are in the reciprocal axes of the conventional cell.", "The remaining notes are on the crystal's structure and ground state.", "In a wide-gap oxide of Ti, V, Nb, Ta, Mo or W, the gap in r²SCAN is typically 0 to 15% below the measured edge of absorption, by our tests.", "With spin–orbit coupling a gap in r²SCAN is usually too narrow, so it needn't be nearer the real one than the gap without."], "structure": {"cell": {"a": 9.498, "b": 5.493, "c": 5.497, "beta": 125.02}, "sites": [["Ca", "4i", 0.2499, 0, 0.7313], ["Zn", "2a", 0, 0, 0], ["W", "2d", 0, 0.5, 0.5], ["O", "4i", 0.2648, 0, 0.1642], ["O", "8j", 0.0551, 0.2567, 0.3168]], "relaxed_in": "r²SCAN", "starting_structure": "a calculated one from the Alexandria database"}, "values": {"electron_mass_mₑ": 2.6, "electron_masses_by_direction_mₑ": {"along b": 1.1, "at 12° from c": 5.8, "at 12° from the normal to the bc plane": 8.6}, "electron_density_of_states_mass_mₑ": 4.3, "effective_density_of_conduction_states_at_300_K_per_cm3": 2.3e+20, "conduction_bottom_at": "zone-boundary point k = (0, 0, 0.5)", "distance_to_the_next_conduction_band_eV": 0.06, "hole_mass_mₑ": 0.9, "hole_masses_by_direction_mₑ": {"along b": 0.53, "at 7° from c": 0.71, "at 7° from the normal to the bc plane": 19}, "hole_density_of_states_mass_mₑ": 1.6, "effective_density_of_valence_states_at_300_K_per_cm3": 5.3e+19, "valence_top_at": "zone-boundary point k = (1, 0, −0.5)", "distance_to_the_next_valence_band_eV": 0.08}, "ground_state": {"method": "r²SCAN", "program": "dft", "energy_above_hull_meV_per_atom": 40, "magnetic_order": "none"}, "run_times": {"this_property": ["r²SCAN single point with band energies (10 atoms, 72 k-points, bands at 121 k-points): 11 s on 4 vCPUs (AMD EPYC).", "r²SCAN single point with band energies, 4 runs (10 atoms, 72 k-points): from 11 s (bands at 259 k-points) to 15 s (bands at 320 k-points) on 16 vCPUs (AMD EPYC), summing to 50 s.", "BoltzTraP2, band interpolation and Boltzmann transport (10 atoms, 5 bands, 632 irreducible k-points): 12 s on 4 vCPUs (AMD EPYC).", "Together these used 15 vCPU-minutes."]}}